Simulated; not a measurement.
{"formula": "LuScO3", "space_group": "P6_3cm", "property": "large polarons", "method": {"name": "r²SCAN, by Fröhlich's model and Feynman's solution of it, from the band masses, the Born charges and the vibrations at Γ", "program": "dft", "known_error": "In our tests on six simple semiconductors and halides, the electrons' coupling lay within 20% of the value that follows from measurements in five (listed by Devreese, arXiv:cond-mat/0004497) and was half of it in CuCl (whose measured phonon we took from memory), and holes, edges of d or f bands and compounds of Pb, Bi or Po weren't tested."}, "notes": ["r²SCAN puts lutetium's filled 4f level too high, which may make the holes too heavy. In our tests on 66 wide-gap oxides of Lu, their conductivity mass in r²SCAN was typically 1.5 times that on HSE06's bands, and in 20 it was over twice that.", "Masses are in electron masses, at the polar phonons' energy from each band edge, and α is the Fröhlich coupling. The model leaves out short-range forces, which can trap a carrier whatever its α.", "The remaining notes are on the crystal's structure and ground state.", "The gap in r²SCAN is typically 20 to 30% too narrow, by our tests."], "values": {"electron_frohlich_coupling": null, "electron_polaron_binding_meV": null, "electron_polaron_mass_m_e": null, "hole_frohlich_coupling": 5.12, "hole_polaron_binding_meV": 402, "hole_polaron_mass_m_e": null, "mean_longitudinal_polar_phonon_meV": 73}, "structure": {"cell": {"a": 6.082, "c": 12.086}, "sites": [["Lu", "2a", 0, 0, 0], ["Lu", "4b", "1/3", "2/3", 0.0393], ["Sc", "6c", 0.3336, 0, 0.2729], ["O", "2a", 0, 0, 0.3013], ["O", "4b", "1/3", "2/3", 0.2504], ["O", "6c", 0.3055, 0, 0.1037], ["O", "6c", 0.3623, 0, 0.4405]], "relaxed_in": "r²SCAN", "starting_structure": "a calculated one from the Materials Project"}, "ground_state": {"method": "r²SCAN", "program": "dft", "energy_above_hull_meV_per_atom": 45, "magnetic_order": "none"}, "notes_on_the_results": {"notes": ["ε∞ is 4.05 and ε₀ is 15.9, and 1/ε∞ − 1/ε₀, as a mean over directions, is 0.183. The longitudinal polar modes that screen most lie between 46 and 87 meV.", "Electrons, at Γ: by our interpolation, one of their bands is flat, or curves the other way, in some direction, so no mass is given, and the model isn't applied.", "Holes, at Γ: the conductivity mass is 4.6, and α uses ⟨√m⟩² = 4.1. Summed over the polar modes, α is 5.12, and with a mean phonon of 73 meV the length √(ħ/2mω) is 3.6 Å. The polaron is bound by 402 meV, and its mass is 21. With the band's anisotropy, the coupling adds to the polaron's mass, to first order, as α = 5.62 would in a round band. By direction and band, the masses run from about 0.69 to 6.1 or more, so one mass stands for them only roughly. The polaron's mass counts as no value, since at so strong a coupling it rises steeply with any error in α, and the carrier may trap itself. Many carriers would lie further from the edge than the band was followed, so the conductivity mass and the polaron's mass are rough.", "Each band within 0.12 eV of an edge is calculated out to 0.4 Å⁻¹ from it, and interpolated smoothly between the calculated directions. The conductivity mass is from the carriers' mean squared speed in those bands, by Boltzmann's weights. Their kT is set to two fifths of the phonons' energy, so that a parabolic band's current would be carried at that energy.", "For the coupling and the range of masses, a band is taken as a parabola in each direction, which understates α and the polaron's mass where it flattens further out. Where it doesn't reach the phonons' energy, the parabola is fitted where it comes nearest to that, and is rough. In the coupling, a split-off band counts by its Boltzmann factor at 300 K, or is left out if it's over 0.04 eV away and flat in some direction. A polaron's mass is the conductivity mass times the factor that Feynman's whole solution gives for the ellipsoid that best fits its band."]}, "run_times": {"this_property": ["r²SCAN DFPT Γ-point phonons, permittivity and Born charges with their ground state (30 atoms, 32 k-points, further k-points of its own for the field's response): 5.2 min on 4 vCPUs (Intel Xeon 6975P-C).", "r²SCAN single point with band energies (30 atoms, 32 k-points, bands at 42 k-points): 18 s on 16 vCPUs (AMD EPYC).", "r²SCAN single point with band energies (30 atoms, 32 k-points, bands at 169 k-points): 8.9 min on 4 vCPUs (Intel Xeon).", "Together these used 61 vCPU-minutes."]}}